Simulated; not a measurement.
{"formula": "SrRh2As2", "space_group": "I4/mmm", "property": "pair of antisites", "of": {"defect": "As and Rh on each other's sites", "charge": 0}, "method": {"name": "r²SCAN supercell, relaxed in a fixed cell", "program": "dft", "known_error": "It wasn't checked against measurement; in our tests larger cells changed it by up to 0.52 eV, and may change it by more where the two atoms aren't neighbours or leave their sites."}, "notes": ["Two nearby atoms of unlike elements, from among As, Rh and Sr, were exchanged in a supercell of 60 atoms that repeats every 11.4 Å, and all atoms were relaxed in the fixed cell.", "The remaining notes are on the crystal's structure and ground state.", "A real form can lie above another if it is made at high pressure or temperature. DFT can also misrank two forms, as r²SCAN puts rutile above anatase, and hcp Co above bcc."], "values": {"energy_to_exchange_two_nearby_atoms_eV": 1.44}, "structure": {"cell": {"a": 4.044, "c": 12.202}, "sites": [["Sr", "2a", 0, 0, 0], ["Rh", "4d", 0, 0.5, 0.25], ["As", "4e", 0, 0, 0.3629]], "relaxed_in": "r²SCAN", "starting_structure": "a calculated one from the Materials Project"}, "ground_state": {"method": "r²SCAN", "program": "dft", "energy_above_hull_meV_per_atom": 8, "magnetic_order": "none"}, "notes_on_the_results": {"notes": ["The cheapest pair is As–Rh (2.45 Å), whose exchange takes 1.44 eV.", "The mean distance to the atoms that were nearest to each site goes from 2.45 to 2.90 Å with Rh on As's site (1 As and 3 Rh, which end at 2.33 to 3.19 Å) and from 2.45 to 2.73 Å with As on Rh's site (1 Rh and 3 As, which end at 2.33 to 3.00 Å). Those atoms are each site's nearest before the swap, and needn't be so afterwards. The distances that shorten by 0.4 Å or more, to under 3.6 Å, are 2 Rh–Sr from 3.31 to 2.86 Å, 1 As–Rh from 3.35 to 2.32 Å, 2 As–Rh from 2.86 to 2.38 Å and 1 As–Rh from 4.04 to 3.16 Å. In all, 1 As and 1 Rh move by 1.0 to 1.1 Å.", "The final run's finer k-points raised the swap's energy by 0.14 eV, which is included. A learned potential (PET-OMat) gave DFT its first guess, and found no other low minimum by pushing the atoms around this pair, leaving aside any in which it goes back. Further pairs were relaxed only with that potential, which puts As–Sr (3.31 Å) and Rh–Sr (3.66 Å) higher, though it can misrank them.", "The remaining notes are on the crystal's structure and ground state.", "The crystal lies 8 meV per atom above another structure of this formula, one from our own calculations in space group P2_1/c."]}, "run_times": {"this_property": ["The learned potential PET-OMat, relaxations of a supercell with an antisite pair (60 atoms, 3 defect positions): 46 s on 16 vCPUs (AMD EPYC).", "r²SCAN relaxation in a fixed cell, 2 runs (60 atoms, 16 k-points): 93 s (4 steps) and 2.6 min (7 steps) on 16 vCPUs (AMD EPYC).", "r²SCAN single point, 3 runs (60 atoms): from 1.8 min (16 k-points, spin-polarised) to 5.5 min (5×5×5 k-mesh) on 16 vCPUs (AMD EPYC), summing to 9.6 min.", "r²SCAN single point, 2 runs (5 atoms): 6 s (192 k-points) and 17 s (1,500 k-points) on 4 vCPUs (AMD EPYC).", "Together these used 3.9 vCPU-hours.", "Its runs, timed or not, include those on the perfect crystal."]}}